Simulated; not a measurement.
{"formula": "Fe6NiIr", "space_group": "Cmmm", "property": "plasma frequency and Fermi velocity", "method": {"name": "r²SCAN", "program": "The DFT code and BoltzTraP2 26.3.1", "known_error": "In our tests on 28 metals, its plasma frequencies missed the measured ones by 13% in the median and were mostly too high, most of all in the magnets Fe and FeSn, at 1.7 and 2.6 times the measured."}, "notes": ["BoltzTraP2 interpolated the bands from 2389 irreducible k-points. The sums over the Fermi surface are at 300 K, without spin–orbit coupling. The plasma frequency is Drude's, unscreened. All electrons are taken to have one mean free path λ, which isn't calculated. Correlations that make electrons heavier are left out.", "These are the figures of the magnetic order that is given, and can change much with that order.", "The remaining notes are on the crystal's structure and ground state.", "r²SCAN puts the magnetic metals Cr, Fe and Co too low in energy beside many of their compounds, so one that has been made can seem unstable, most of all where that element is among its competing phases.", "The magnetic orders were compared without spin–orbit coupling, which is strong on Ir, and can change which is lowest.", "r²SCAN can give a metal moments that are too large, or that the real one lacks, and can choose the wrong order."], "structure": {"cell": {"a": 5.753, "b": 8.255, "c": 4.113}, "sites": [["Fe", "4e", 0.25, 0.25, 0], ["Fe", "4h", 0.2433, 0, 0.5], ["Fe", "4j", 0, 0.2495, 0.5], ["Ni", "2a", 0, 0, 0], ["Ir", "2b", 0.5, 0, 0]], "relaxed_in": "r²SCAN", "starting_structure": "a calculated one from the Alexandria database"}, "values": {"plasma_frequency_eV": 4.85, "rms_fermi_velocity_1e5_m_per_s": 4.86, "resistivity_times_mean_free_path_1e-16_ohm_m2": 14.3, "lowest_plasma_frequency_eV": 4.54, "highest_plasma_frequency_eV": 5.18, "resistivity_times_mean_free_path_along_best_axis_1e-16_ohm_m2": 11.5, "resistivity_times_mean_free_path_along_worst_axis_1e-16_ohm_m2": 17.0, "spin_polarisation_of_current_percent": 84}, "ground_state": {"method": "r²SCAN", "program": "dft", "energy_above_hull_meV_per_atom": 21, "magnetic_order": "ferromagnetic"}, "notes_on_the_results": {"notes": ["The plasma frequency is 5.18 eV along a, 4.81 along c and 4.54 along b, with a root mean square of 4.85.", "The resistivity times λ is 11.5 × 10⁻¹⁶ Ω m² along a, 15.6 along c and 17.0 along b, with a harmonic mean of 14.3.", "The mean plasma frequency is 4.65 eV for the majority spin and 1.38 eV for the minority spin, which add in squares. In these sums the two spins have 0.13 and 0.33 states per eV and atom, with root-mean-square velocities of 8.65 and 1.64 × 10⁵ m/s. With one relaxation time, the current's spin polarisation is 84%, in favour of the majority spin."]}, "run_times": {"this_property": ["r²SCAN single point with band energies, 13 runs (8 atoms, 864 k-points, spin-polarised): from 14 s (bands at 434 k-points) to 40 s (bands at 398 k-points) on 16 vCPUs, summing to 5.6 min.", "BoltzTraP2, band interpolation and Boltzmann transport, 4 runs (8 atoms): from 37 s (14 bands, 336 irreducible k-points) to 79 s (15 bands, 2,389 irreducible k-points) on 4 vCPUs (AMD EPYC), summing to 3.5 min.", "Together these used 1.7 vCPU-hours."]}}